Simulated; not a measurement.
{"formula": "Ti2Ir3Al", "space_group": "Cmmm", "property": "plasma frequency and Fermi velocity", "method": {"name": "r²SCAN", "program": "The DFT code and BoltzTraP2 26.3.1", "known_error": "In our tests on 28 metals, its plasma frequencies missed the measured ones by 13% in the median and were mostly too high, most of all in the magnets Fe and FeSn, at 1.7 and 2.6 times the measured."}, "notes": ["BoltzTraP2 interpolated the bands from 1296 irreducible k-points. The sums over the Fermi surface are at 300 K, without spin–orbit coupling. The plasma frequency is Drude's, unscreened. All electrons are taken to have one mean free path λ, which isn't calculated. Correlations that make electrons heavier are left out."], "structure": {"cell": {"a": 4.441, "b": 13.402, "c": 5.849}, "sites": [["Ti", "2a", 0, 0, 0], ["Ti", "2d", 0, 0, 0.5], ["Ti", "4i", 0, 0.3354, 0], ["Ir", "4l", 0, 0.5, 0.2492], ["Ir", "8n", 0, 0.1724, 0.2525], ["Al", "4j", 0, 0.3362, 0.5]], "relaxed_in": "r²SCAN", "starting_structure": "a calculated one from the Alexandria database"}, "values": {"plasma_frequency_eV": 3.86, "rms_fermi_velocity_1e5_m_per_s": 3.02, "resistivity_times_mean_free_path_1e-16_ohm_m2": 11.1, "lowest_plasma_frequency_eV": 2.4, "highest_plasma_frequency_eV": 4.59, "resistivity_times_mean_free_path_along_best_axis_1e-16_ohm_m2": 8.29, "resistivity_times_mean_free_path_along_worst_axis_1e-16_ohm_m2": 22.0}, "ground_state": {"method": "r²SCAN", "program": "dft", "energy_above_hull_meV_per_atom": 100, "magnetic_order": "none"}, "notes_on_the_results": {"notes": ["The plasma frequency is 4.59 eV along a, 4.22 along b and 2.40 along c, with a root mean square of 3.86. On their own k-mesh, these sums have 0.91 states per eV and atom at the Fermi level.", "The resistivity times λ is 8.29 × 10⁻¹⁶ Ω m² along a, 9.66 along b and 22.0 along c, with a harmonic mean of 11.1."]}, "run_times": {"this_property": ["r²SCAN single point with band energies, 8 runs (12 atoms, 270 k-points): from 9 s (bands at 88 k-points) to 49 s (bands at 648 k-points) on 16 vCPUs, summing to 3.2 min.", "BoltzTraP2, band interpolation and Boltzmann transport, 4 runs (12 atoms, 8 bands): from 5 s (88 irreducible k-points) to 12 s (1,296 irreducible k-points) on 4 vCPUs (AMD EPYC), summing to 27 s.", "Together these used 54 vCPU-minutes."]}}